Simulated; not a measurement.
{"material": "amorphous SiO₂/largely crystalline HfO₂ with an oxide layer of 50% Mg and 50% Sm", "family": "dipole layers between amorphous silica and largely crystalline hafnia", "design": {"dopant": "Mg", "codopant": "Sm", "share": 50}, "added_cations_1e14_per_cm2": {"Mg": 3.63, "Sm": 3.63}, "method": "Learned potentials made this structure. NEP89 quenched the two films, and PET-MAD relaxed them, and then, with every mass set to 25 u, melted the middle of the stack at 5000 K, held it at 3200 K for 4.5 ps, cooled it to 1400 K in 9 ps and then to 100 K, and relaxed it. r²SCAN in our DFT code at 500 eV (PAW, Γ point, dipole correction) then relaxed it for up to 12 steps, towards 0.12 eV/Å. Atoms tagged 0 stayed where the potentials put them, and those tagged 2 moved as one body. The undoped stacks' and crystalline oxides' values were calculated beforehand in our DFT code, with the same PAW files. A threshold shift is the vacuum step of a blank, which is the same stack with a layer of HfO₂, less this stack's. The learned potential is poor for open 4f shells, so it melted Y in place of Sm, and only the DFT relaxation tells the two apart. There Sm is trivalent, with its 4f electrons held in the core, so their levels are left out of the gap.", "check_against_measurements": "This method missed its check: for six elements, differences between mean shifts were 0.32 V off, where 0.25 was allowed and predicting no change gives 0.44. That supports a large change's direction, and not its size. The other quantities are unchecked. No measured shift was compared for Sm.", "limits": "There is no silicon channel, gate metal or fixed charge, and the layer was put at the interface by hand. The potentials have no explicit long-range electrostatics. PET-MAD's energies favour large dipoles more than r²SCAN's do, so it probably exaggerates differences between layers. The slab's free faces can set its gap. The melt's height is fixed by an assumed volume for each oxide, which the added thickness mostly repeats.", "note": "This is one small glass. Its step scatters from glass to glass by 0.6 to 1.2 V, depending on the layer, so only the mean of many is a prediction. A state's shares are as our DFT code divides it among the atoms, and another division would give other shares.", "caution": "Some of these results are doubtful; see the notes after them.", "zero_of_the_shifts": "The blank only adds HfO₂ to HfO₂, which should shift nothing, yet its vacuum step lies 0.26 ± 0.05 V from that of the stack with no layer, for an unknown cause. So the zero of these shifts is unsure by about that much, and those from the blank were mostly more negative than the measured ones.", "threshold_shift_of_all_cells_V": {"mean": -0.436, "standard_error": 0.072, "cells": 128, "mean_from_the_stack_with_no_layer": -0.172}, "r2SCAN": {"vacuum_step_hafnia_less_silica_eV": -1.103, "slab_gap_eV": 4.117, "highest_filled_state_shares": {"Si": 0.0, "O": 0.95, "Hf": 0.02, "Mg": 0.01, "Sm": 0.02}, "lowest_empty_state_shares": {"Si": 0.0, "O": 0.39, "Hf": 0.61, "Mg": 0.0, "Sm": 0.0}, "threshold_shift_V": -0.524, "largest_force_left_eV_per_angstrom": 0.113, "dopants": {"Mg": {"effective_coordination_number": 4.56, "oxygen_bond_angstrom": 2.008, "share_of_its_oxygens_on_Si": 0.5, "share_of_its_oxygens_on_Hf": 0.62}, "Sm": {"effective_coordination_number": 4.99, "oxygen_bond_angstrom": 2.304, "share_of_its_oxygens_on_Si": 0.53, "share_of_its_oxygens_on_Hf": 0.53}}, "Si_O_Si_bridges": 41, "oxygens_on_one_Si": 14, "O_O_bonds": 0}, "structure_from_the_learned_potentials": {"cell_angstrom": [10.5, 10.5, 29.0], "elements": "Si Si O O Si O O Si O Si Si Si O O O O Si Si O O O O Si O O O O O Si O Si O O O O O Si O Si O Si O O O O O O O O O Si O Si Si Si Si O Si O O O O O Si Si O O O O O O Si O O O O O O Hf O O O O O Hf O O Hf O Hf O O Hf O O O Hf Hf O Hf Hf O O Hf O O O O Hf Hf O Hf Hf Hf O O O O Hf O O O O O O O Hf O Hf Hf O O Hf O O O O Hf Hf Hf O Hf O O O Mg O Sm O O O Mg Sm O O O O Sm Sm O Mg Mg", "tags": "100111101110010111010010101001011010100111000111111010001110000100111010112212212112222221111121121222211212222121211112221111112122212121211122111111111111111111", "positions_angstrom": [[8.907, 6.287, 14.264], [10.06, 7.42, 6.42], [2.42, 7.739, 7.558], [3.371, 8.036, 9.866], [10.238, 2.028, 13.446], [0.701, 3.442, 9.645], [6.306, 5.537, 10.306], [6.4, 3.985, 6.966], [5.24, 1.332, 11.125], [2.066, 9.279, 16.403], [8.293, 0.01, 12.391], [7.18, 6.887, 6.114], [9.618, 8.591, 7.472], [2.198, 2.968, 11.892], [2.889, 2.609, 8.482], [0.475, 9.394, 9.647], [0.817, 3.651, 11.236], [7.415, 4.448, 9.774], [6.654, 5.325, 6.024], [0.67, 5.279, 11.596], [2.307, 5.9, 5.763], [6.117, 7.909, 5.383], [4.958, 5.142, 11.132], [0.992, 3.598, 6.956], [4.114, 4.2, 10.123], [8.722, 7.001, 5.554], [9.428, 9.5, 11.786], [6.251, 1.048, 8.53], [8.091, 9.01, 7.836], [5.291, 4.255, 12.411], [3.432, 8.661, 8.408], [1.984, 0.693, 10.655], [0.163, 2.897, 14.708], [0.709, 1.144, 8.404], [7.049, 2.977, 10.267], [4.889, 4.062, 7.536], [9.673, 6.006, 11.248], [2.571, 5.163, 8.237], [4.986, 8.916, 6.008], [9.844, 7.296, 10.337], [1.494, 0.048, 9.274], [0.922, 0.914, 13.11], [0.806, 8.001, 5.516], [0.138, 6.085, 7.181], [6.625, 2.439, 6.385], [3.444, 0.827, 12.857], [7.646, 0.653, 11.034], [10.466, 6.197, 14.87], [10.139, 2.93, 12.059], [8.819, 4.923, 10.426], [3.845, 7.948, 11.406], [2.778, 10.134, 8.401], [9.596, 8.895, 10.294], [1.266, 2.675, 8.291], [3.678, 4.028, 8.602], [6.469, 0.862, 6.905], [5.179, 8.715, 11.601], [2.12, 1.298, 12.107], [7.979, 5.023, 14.462], [7.447, 4.266, 8.166], [7.717, 10.283, 6.849], [4.834, 8.659, 7.614], [3.55, 8.438, 5.321], [6.517, 1.45, 10.158], [1.484, 5.181, 7.011], [7.299, 7.582, 7.599], [3.967, 6.312, 11.675], [8.262, 9.268, 9.422], [8.891, 1.143, 13.404], [5.354, 0.035, 5.98], [4.863, 9.88, 14.454], [2.321, 7.546, 5.944], [6.417, 5.989, 18.891], [6.489, 0.266, 16.154], [3.657, 4.316, 23.628], [6.102, 7.811, 23.675], [7.751, 4.185, 20.014], [6.422, 6.059, 21.863], [7.539, 0.811, 22.143], [4.947, 7.877, 19.87], [3.701, 6.056, 21.667], [0.955, 5.976, 17.23], [2.267, 7.725, 20.078], [8.956, 9.558, 21.666], [7.54, 4.31, 22.149], [8.91, 7.811, 23.624], [3.656, 0.812, 23.618], [2.291, 7.808, 22.145], [6.098, 0.806, 23.668], [6.392, 4.039, 18.098], [3.311, 6.04, 18.29], [5.012, 2.486, 14.502], [9.964, 7.265, 16.783], [7.858, 7.907, 20.068], [8.904, 0.813, 23.62], [5.399, 10.163, 18.885], [4.561, 5.953, 19.794], [10.204, 6.059, 23.252], [4.991, 3.903, 19.5], [2.291, 4.31, 22.149], [4.956, 9.557, 23.247], [6.421, 2.561, 21.861], [1.176, 9.56, 21.865], [4.683, 1.049, 15.746], [10.198, 7.493, 18.987], [6.101, 4.306, 23.679], [2.896, 5.298, 14.915], [8.95, 2.564, 21.667], [4.953, 6.057, 23.255], [2.288, 0.811, 22.147], [3.7, 2.567, 21.668], [1.39, 6.041, 19.199], [7.542, 7.808, 22.148], [3.657, 9.396, 19.512], [1.172, 6.058, 21.858], [7.824, 0.78, 20.014], [5.171, 2.088, 17.66], [8.124, 9.573, 18.009], [3.37, 2.667, 19.169], [8.908, 4.316, 23.625], [3.704, 9.556, 21.662], [1.171, 2.559, 21.858], [2.846, 0.811, 19.873], [2.392, 2.978, 17.54], [5.803, 8.141, 16.823], [2.43, 4.38, 20.049], [9.294, 9.692, 19.57], [3.006, 8.87, 17.653], [10.203, 9.558, 23.254], [8.557, 6.056, 19.448], [0.852, 7.807, 23.675], [0.847, 0.811, 23.676], [4.953, 2.559, 23.254], [2.68, 0.171, 15.77], [0.851, 4.307, 23.675], [8.585, 6.01, 17.471], [3.66, 7.81, 23.617], [9.27, 2.69, 19.58], [10.202, 2.56, 23.252], [6.471, 8.666, 15.041], [7.921, 2.585, 17.998], [6.843, 0.733, 18.085], [6.427, 9.558, 21.855], [8.95, 6.061, 21.666], [5.473, 4.857, 16.587], [2.983, 9.671, 13.92], [10.263, 0.936, 19.358], [4.119, 6.821, 16.369], [8.443, 7.642, 15.11], [7.185, 9.758, 13.268], [5.505, 6.991, 14.509], [5.405, 10.323, 12.486], [1.402, 4.113, 16.028], [9.127, 6.534, 12.661], [2.641, 8.328, 12.462], [2.442, 8.155, 15.195], [0.494, 9.06, 16.697], [1.882, 6.578, 13.602], [5.881, 4.768, 14.477], [10.236, 4.574, 19.407], [4.531, 2.507, 12.544], [6.465, 8.261, 18.653]]}, "structure_after_r2SCAN": {"cell_angstrom": [10.5, 10.5, 29.0], "elements": "Si Si O O Si O O Si O Si Si Si O O O O Si Si O O O O Si O O O O O Si O Si O O O O O Si O Si O Si O O O O O O O O O Si O Si Si Si Si O Si O O O O O Si Si O O O O O O Si O O O O O O Hf O O O O O Hf O O Hf O Hf O O Hf O O O Hf Hf O Hf Hf O O Hf O O O O Hf Hf O Hf Hf Hf O O O O Hf O O O O O O O Hf O Hf Hf O O Hf O O O O Hf Hf Hf O Hf O O O Mg O Sm O O O Mg Sm O O O O Sm Sm O Mg Mg", "tags": "100111101110010111010010101001011010100111000111111010001110000100111010112212212112222221111121121222211212222121211112221111112122212121211122111111111111111111", "positions_angstrom": [[8.976, 6.234, 14.236], [10.06, 7.42, 6.42], [2.42, 7.739, 7.558], [3.375, 8.004, 9.847], [10.166, 1.971, 13.4], [0.672, 3.431, 9.625], [6.26, 5.505, 10.319], [6.4, 3.985, 6.966], [5.245, 1.233, 11.134], [2.072, 9.141, 16.414], [8.273, -0.06, 12.365], [7.18, 6.887, 6.114], [9.618, 8.591, 7.472], [2.125, 2.939, 11.898], [2.889, 2.609, 8.482], [0.482, 9.377, 9.634], [0.757, 3.604, 11.218], [7.372, 4.426, 9.78], [6.654, 5.325, 6.024], [0.632, 5.23, 11.553], [2.307, 5.9, 5.763], [6.117, 7.909, 5.383], [4.918, 5.093, 11.146], [0.992, 3.598, 6.956], [4.08, 4.169, 10.126], [8.722, 7.001, 5.554], [9.434, 9.455, 11.769], [6.251, 1.048, 8.53], [8.091, 9.01, 7.836], [5.222, 4.167, 12.4], [3.432, 8.661, 8.408], [1.993, 0.685, 10.643], [0.076, 2.827, 14.663], [0.709, 1.144, 8.404], [6.983, 2.959, 10.268], [4.889, 4.062, 7.536], [9.658, 5.993, 11.22], [2.571, 5.163, 8.237], [4.986, 8.916, 6.008], [9.834, 7.261, 10.277], [1.49, 0.044, 9.27], [0.856, 0.866, 13.064], [0.806, 8.001, 5.516], [0.138, 6.085, 7.181], [6.625, 2.439, 6.385], [3.394, 0.79, 12.872], [7.674, 0.639, 11.012], [10.501, 6.143, 14.882], [10.067, 2.874, 12.013], [8.768, 4.906, 10.444], [3.87, 7.908, 11.379], [2.778, 10.134, 8.401], [9.604, 8.864, 10.272], [1.266, 2.675, 8.291], [3.678, 4.028, 8.602], [6.469, 0.862, 6.905], [5.243, 8.611, 11.54], [2.08, 1.268, 12.107], [8.117, 4.917, 14.353], [7.447, 4.266, 8.166], [7.717, 10.283, 6.849], [4.834, 8.659, 7.614], [3.55, 8.438, 5.321], [6.512, 1.412, 10.164], [1.484, 5.181, 7.011], [7.299, 7.582, 7.599], [3.922, 6.266, 11.674], [8.262, 9.254, 9.418], [8.827, 1.081, 13.389], [5.354, 0.035, 5.98], [4.849, 9.744, 14.421], [2.321, 7.546, 5.944], [6.444, 5.707, 18.88], [6.531, 0.046, 16.116], [3.645, 4.03, 23.612], [6.09, 7.524, 23.66], [7.746, 3.899, 19.99], [6.41, 5.773, 21.847], [7.527, 0.525, 22.127], [4.963, 7.622, 19.842], [3.689, 5.769, 21.651], [1.0, 5.873, 17.238], [2.271, 7.48, 20.066], [8.944, 9.272, 21.65], [7.528, 4.024, 22.133], [8.898, 7.525, 23.608], [3.644, 0.525, 23.602], [2.279, 7.522, 22.129], [6.086, 0.52, 23.652], [6.379, 3.71, 18.128], [3.325, 5.744, 18.355], [5.07, 2.296, 14.501], [9.981, 7.147, 16.804], [7.849, 7.635, 20.055], [8.892, 0.527, 23.604], [5.407, 9.909, 18.849], [4.624, 5.695, 19.815], [10.192, 5.772, 23.236], [4.976, 3.636, 19.532], [2.279, 4.024, 22.134], [4.944, 9.27, 23.231], [6.409, 2.275, 21.845], [1.164, 9.273, 21.849], [4.729, 0.872, 15.75], [10.2, 7.294, 19.019], [6.089, 4.02, 23.663], [2.938, 5.137, 14.869], [8.938, 2.278, 21.651], [4.941, 5.771, 23.239], [2.276, 0.524, 22.132], [3.688, 2.28, 21.653], [1.397, 5.8, 19.214], [7.53, 7.522, 22.133], [3.672, 9.148, 19.503], [1.16, 5.772, 21.842], [7.817, 0.503, 19.995], [5.238, 1.837, 17.658], [8.168, 9.282, 17.986], [3.353, 2.412, 19.21], [8.896, 4.03, 23.609], [3.692, 9.27, 21.647], [1.159, 2.273, 21.842], [2.838, 0.531, 19.871], [2.449, 2.712, 17.547], [5.849, 7.962, 16.792], [2.365, 4.067, 20.046], [9.321, 9.389, 19.569], [3.026, 8.639, 17.63], [10.191, 9.272, 23.238], [8.555, 5.79, 19.412], [0.84, 7.52, 23.659], [0.835, 0.524, 23.661], [4.941, 2.273, 23.238], [2.705, 0.044, 15.821], [0.839, 4.02, 23.659], [8.624, 5.861, 17.443], [3.648, 7.523, 23.601], [9.27, 2.405, 19.569], [10.19, 2.273, 23.236], [6.482, 8.522, 15.012], [7.952, 2.299, 17.98], [6.888, 0.444, 18.066], [6.415, 9.271, 21.839], [8.938, 5.775, 21.651], [5.501, 4.602, 16.638], [2.951, 9.612, 13.929], [10.262, 0.657, 19.371], [4.077, 6.65, 16.399], [8.448, 7.542, 15.102], [7.183, 9.652, 13.226], [5.523, 6.861, 14.458], [5.395, 10.2, 12.478], [1.416, 3.934, 16.037], [9.195, 6.567, 12.645], [2.687, 8.342, 12.424], [2.409, 8.068, 15.165], [0.51, 8.951, 16.758], [1.917, 6.466, 13.504], [5.977, 4.611, 14.49], [10.219, 4.318, 19.347], [4.556, 2.391, 12.568], [6.484, 8.004, 18.629]]}, "notes_on_the_results": {"known_limit": "Where our DFT code holds a lanthanide's 4f shell in the core, it uses pslibrary's PAW files with an added f projector. That projector was set by agreement with VASP, so a repeat in VASP isn't wholly independent. "}, "run_times": ["melt and quench of 2 cells with the learned potential PET-MAD, 64 runs (162 atoms): 2,073 to 5,385 s each on 4 vCPUs (AMD EPYC, Intel Xeon).", "r²SCAN relaxation in our DFT code, 128 runs (162 atoms): 126 to 837 s each on 16 vCPUs (AMD EPYC, Intel Xeon).", "HSE06 single point in our DFT code, 4 runs (162 atoms): 454 to 574 s each on 16 vCPUs (AMD EPYC)."]}